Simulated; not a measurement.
{"reaction": "SiH3(NMe2) → SiH3 + NMe2", "what": "Loss of NMe2 from (dimethylamino)silane as a radical, in the gas", "ligands": {"NMe2": "dimethylamido"}, "about": "Each species is calculated as one uncharged molecule in vacuum, in its lowest form found, whatever its form in a real solid, liquid or vapour. Molecules are chosen to fill series, and some have never been made.", "series": ["Loss of NMe2 from MH3(NMe2) as a radical, in the gas", "Loss of X from SiH3X as a radical, in the gas", "Loss of NMe2 from Si(NMe2)Z3 as a radical, in the gas", "Loss of NMe2 from Si(NMe2)ₙH₄₋ₙ as a radical, in the gas"], "method": {"program": "The DFT code, in Gaussian basis sets, with all electrons and scalar relativity (X2C).", "structures": "Shapes, conformers and spins were searched with the learned potential OrbMol-v2. The lowest few of each spin were then relaxed in PBE0-D3(BJ), which also gave the harmonic vibrations. That used x2c-TZVPPall on C and H, and the energies' basis on other atoms.", "energies": "Single points on those structures, each with a search for lower electronic states, in x2c-TZVPPall (quadruple zeta from K on) with added diffuse functions, and with no counterpoise correction. Open shells are unrestricted, and so is a singlet where that lowers it. Each species has the spin that is lowest in ωB97M-V, which is the main method. ωB97M(2) is a double hybrid.", "CCSD(T)": "On restricted Hartree–Fock orbitals, in x2c-TZVPPall, plus MP2's change on going to x2c-QZVPPall with added diffuse functions. Hf to Hg instead have cc-pwCVTZ-PP and cc-pwCVQZ-PP, with core potentials. The valence is correlated, with any shells just under it, and the rest is frozen. It isn't extrapolated to a complete basis.", "thermal_terms": "An ideal gas at 1 bar, of rigid rotors with PBE0-D3(BJ)'s unscaled harmonic vibrations. The entropy of modes under about 100 cm⁻¹ is damped by Grimme's formula. Only one conformer counts, so entropies and free energies of floppy molecules are rough. All the methods share these terms, and the spin–orbit shift.", "charges_and_bond_orders": "Intrinsic charges and spin populations come from the DFT code's own form of intrinsic atomic orbitals, and bond orders are Wiberg–Mayer indices in similar orbitals.", "spin_orbit_coupling": "Only degenerate radicals' first-order lowering is counted, from their PBE0 orbitals, or for a free atom from the DFT code's built-in PBE atom."}, "check_against_measurements": "This reaction counts as unchecked, as the check had too few cases like it. On 36 measured main-group bond enthalpies (nearly all to H, halogens or alkyls, and none of them to Ga or In), ωB97M-V is off by a mean of 10 kJ/mol (3.1%), and passes the marks that were set beforehand.", "check_of_the_search": "Of 139 random reactions that were searched again, with 2.5 times the effort and other random starts, 0 of 263 species and 2 of 32 saddles came out over 4 kJ/mol lower. The largest fall in a barrier was 41 kJ/mol (13%). The reaction enthalpies moved by a mean of 0.1 kJ/mol (0.04%). That leaves out 1 whose repeat hadn't ended.", "products_less_reactants": {"enthalpy_at_298_K_kJ_per_mol": {"ωB97M-V": 377.5, "PBE0-D3(BJ)": 354.1, "r²SCAN-D4": 338.4, "ωB97M(2)": 380.8, "CCSD(T)": 375.2}, "agreement": "The 5 values agree on its sign. They span 42 kJ/mol, or 11% of ωB97M-V's.", "its_parts_kJ_per_mol": {"ωB97M-V electronic energy": 395.1, "spin–orbit shift": 0.0, "PBE0-D3(BJ) zero-point energy": -23.0, "heating to 298 K": 5.4}, "PBE0-D3(BJ)_entropy_at_298_K_J_per_mol_K": 170, "ωB97M-V_Gibbs_energy_at_1_bar_kJ_per_mol": {"298 K": 327, "500 K": 293, "700 K": 259}, "D3(BJ)_dispersion's_part_of_PBE0's_value_kJ_per_mol": 8.9}, "the_broken_bond_in_PBE0-D3(BJ)": {"ligand": "NMe2", "distances_Å": {"Si–N": 1.717}, "bond_order": 0.89, "relaxed_force_constant_N_per_m": 412, "ligand's_intrinsic_charge_e": -0.34, "ligand's_Bader_charge_e": -0.77, "electronic_energy_to_part_the_unrelaxed_fragments_kJ_per_mol": 374, "their_relaxation_afterwards_kJ_per_mol": {"the rest": -2, "the ligand": -2}}, "ceilings_on_the_rate": {"method": "A rough ceiling, as no path was searched: the equilibrium constant, times the rate at which the two products would rejoin if every collision of hard spheres 5 Å across did so, and at most kT/h. A barrier to rejoining, a change of spin or the need to line up makes the real rate lower, perhaps by powers of ten. It's the forward rate alone, in the high-pressure limit, so a small molecule at a reactor's pressure can be far slower, and a surface far faster. The rates aren't checked against measurements, and an error of 10 kJ/mol changes one 8-fold at 300 °C. The methods share their entropies, whose error can be tenfold too, and isn't in the spread.", "200 °C": {"log10_of_the_rate_per_s": {"ωB97M-V": -22.9, "PBE0-D3(BJ)": -20.3, "r²SCAN-D4": -18.6, "ωB97M(2)": -23.2, "CCSD(T)": -22.6}, "spread_across_methods_in_powers_of_ten": 4.7, "in_ωB97M-V": {"set_by": "the products' parting", "ΔH_kJ_per_mol": 378, "log10_of_the_prefactor_of_exp(−ΔH/RT)_per_s": 18.8}}, "300 °C": {"log10_of_the_rate_per_s": {"ωB97M-V": -15.7, "PBE0-D3(BJ)": -13.5, "r²SCAN-D4": -12.1, "ωB97M(2)": -16.0, "CCSD(T)": -15.5}, "spread_across_methods_in_powers_of_ten": 3.9, "in_ωB97M-V": {"set_by": "the products' parting", "ΔH_kJ_per_mol": 377, "log10_of_the_prefactor_of_exp(−ΔH/RT)_per_s": 18.7}}, "400 °C": {"log10_of_the_rate_per_s": {"ωB97M-V": -10.6, "PBE0-D3(BJ)": -8.8, "r²SCAN-D4": -7.6, "ωB97M(2)": -10.9, "CCSD(T)": -10.4}, "spread_across_methods_in_powers_of_ten": 3.3, "in_ωB97M-V": {"set_by": "the products' parting", "ΔH_kJ_per_mol": 376, "log10_of_the_prefactor_of_exp(−ΔH/RT)_per_s": 18.6}}}, "species": [{"species": "SiH3(NMe2)", "name": "(dimethylamino)silane", "formula": "C2H9NSi", "spin": "singlet", "starts_relaxed": {"by the learned potential": 16, "by DFT, until clearly higher": 1}, "in_PBE0-D3(BJ)": {"bonds_to_the_centre": [{"ligand": "H", "count": 2, "distances_Å": {"Si–H": 1.485}, "bond_order": 0.95, "relaxed_force_constant_N_per_m": 281, "ligand's_intrinsic_charge_e": -0.14}, {"ligand": "H", "count": 1, "distances_Å": {"Si–H": 1.497}, "bond_order": 0.89, "relaxed_force_constant_N_per_m": 265, "ligand's_intrinsic_charge_e": -0.17}, {"ligand": "NMe2", "count": 1, "distances_Å": {"Si–N": 1.717}, "bond_order": 0.89, "relaxed_force_constant_N_per_m": 412, "ligand's_intrinsic_charge_e": -0.34}], "angles_degrees": {"H–Si–H": [107, 111], "H–Si–N": [108, 115]}, "centre's_charge_e": {"intrinsic": 0.79, "Bader": 2.82}, "dipole_moment_D": 0.99, "highest_filled_level_eV": -6.41, "orbital_gap_eV": 6.18, "zero_point_energy_kJ_per_mol": 281.1, "entropy_at_298_K_J_per_mol_K": 327, "strongest_harmonic_infrared_bands_[cm⁻¹,km/mol]": [[968, 325], [2151, 180], [2220, 212], [2979, 172], [3036, 86]], "atoms_Å": "Si 0.000 0.000 0.000; H 1.005 0.355 1.035; H -0.252 1.139 -0.920; H 0.577 -1.113 -0.817; C -2.717 -0.408 0.069; N -1.474 -0.368 0.800; C -1.480 -1.180 1.992; H -3.546 -0.082 0.707; H -2.961 -1.416 -0.300; H -2.676 0.263 -0.791; H -0.539 -1.070 2.533; H -1.625 -2.249 1.778; H -2.289 -0.866 2.663"}}, {"species": "SiH3", "name": "silyl radical", "formula": "H3Si", "spin": "doublet", "⟨S²⟩_in_ωB97M-V": 0.751, "starts_relaxed": {"by the learned potential": 16, "by DFT, until clearly higher": 3}, "in_PBE0-D3(BJ)": {"bonds_to_the_centre": [{"ligand": "H", "count": 3, "distances_Å": {"Si–H": 1.485}, "bond_order": 0.98, "relaxed_force_constant_N_per_m": 282, "ligand's_intrinsic_charge_e": -0.1}], "angles_degrees": {"H–Si–H": [111]}, "centre's_charge_e": {"intrinsic": 0.3, "Bader": 2.0}, "centre's_intrinsic_spin_population": 1.01, "dipole_moment_D": 0.01, "highest_filled_level_eV": -6.4, "orbital_gap_eV": 3.84, "zero_point_energy_kJ_per_mol": 55.4, "entropy_at_298_K_J_per_mol_K": 217, "strongest_harmonic_infrared_bands_[cm⁻¹,km/mol]": [[746, 54], [925, 114], [2195, 7], [2235, 209]], "atoms_Å": "Si 0.000 0.000 0.000; H 1.078 -0.775 -0.666; H 0.330 1.447 0.047; H -0.283 -0.531 1.358"}}, {"species": "NMe2", "name": "dimethylaminyl radical", "formula": "C2H6N", "smiles": "C[N]C", "spin": "doublet", "⟨S²⟩_in_ωB97M-V": 0.754}], "run_times": ["search over shapes, conformers and spins, with the learned potential OrbMol-v2, 3 runs (4 to 13 atoms): 11 to 16 s each on 4 vCPUs (AMD EPYC).", "PBE0-D3(BJ) relaxations and vibrations, in the DFT code, 3 runs (4 to 13 atoms): 10 to 25 s each on 4 vCPUs (AMD EPYC).", "single points in four functionals, with PBE0's charges and bond orders, in the DFT code, 3 runs (4 to 13 atoms): 11 to 33 s each on 4 vCPUs (AMD EPYC).", "CCSD(T) in a triple-zeta basis, and MP2 in a quadruple-zeta one, in the DFT code (13 atoms): 14 s on 16 vCPUs (AMD EPYC).", "CCSD(T) in a triple-zeta basis, and MP2 in a quadruple-zeta one, in the DFT code (4 atoms): 4 s on 4 vCPUs (AMD EPYC).", "CCSD(T) in a triple-zeta basis, and MP2 in a quadruple-zeta one, in the DFT code (9 atoms): 28 s on 8 vCPUs (AMD EPYC).", "PBE0-D3(BJ) single points of the two unrelaxed fragments, in the DFT code (4 atoms): 7 s on 4 vCPUs (AMD EPYC)."]}